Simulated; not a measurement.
{"conductor": "NiSi2 (fluorite)", "boundary": "Σ13 (510)[001] symmetric tilt boundary", "disorientation_deg": 22.6, "series": ["The resistance of grain boundaries in NiSi2 (fluorite): symmetric tilt about [001]", "The resistance of the Σ13 (510)[001] symmetric tilt boundary in cubic conductors"], "method": "Landauer transmission at zero bias between two semi-infinite perfect crystals, from plane-wave PAW DFT in our DFT code, in r²SCAN, PBEsol and LAK (the meta-GGA of Lebeda, Aschebrock and Kümmel), all on one structure. The junction's potential comes from a slab of 270 atoms, with about 15 Å or more of each crystal, k-points that span 57 Å or more, Fermi–Dirac occupations at 300 K and no search for lower electronic states. Each crystal's potential comes from a bulk run of its own. The plane waves fade out smoothly around 480 eV in r²SCAN, 360 eV in PBEsol and 570 eV in LAK. The conductance per area, G, is averaged over the electrons' energies at 300 K, with the atoms at rest, and is summed over 1,007 inequivalent k-points in r²SCAN, which the program refined. With G₁ and G₂ the perfect crystals' ballistic conductances, the specific resistance is 1/G − (1/G₁ + 1/G₂)/2, a formula that takes the arriving electrons' directions to be randomised. 1 fΩ m² is 10⁻¹⁵ Ω m². In r²SCAN, PBEsol and LAK we left out the program's second self-consistent run, at 300 K and on refined k-points.", "structure_found_by": "The clean boundary is flat, ordered and at 0 K. 6,402 trials on interatomic potentials, ranked by the learned potential PET-MAD, proposed its forms, at the crystal's own composition. r²SCAN relaxed the best in a periodic bicrystal, whose boundaries are about 12 Å apart, and this is the lowest that ended soundly, or the simplest that ties with it. It was then set between two perfect crystals at r²SCAN's lattice, which were held at the offset of that bicrystal's grains, and r²SCAN relaxed the 18 Å between them again, in a slab with about 7 Å or more of each.", "tests": "On 15 ordered grain boundaries in 11 conductors, 25 Å of each crystal in the slab changed the resistance by at most 0.5%. Relaxing a region about 10 Å thicker around each of those boundaries changed its resistance by at most 2%. As a second code, SIESTA with TBtrans repeated 200 of our smaller ordered boundaries in PBEsol, on the same structures and by the same formula. Of those, 95 had a guest, and 183 were drawn at random. It gave no result on 2 more. Our DFT code's whole resistance differed from SIESTA's by a median 1.3%, and by at most 20%.", "lab_check": "We found no usable measurement of the resistance of a boundary or fault in such a compound. On elemental metals' clean boundaries this method missed its lab check, as in earlier studies, since real polycrystals resisted up to several times as much.", "doubts": ["Some of these results are doubtful; see the notes after them."], "results": {"r²SCAN": {"specific_resistance_fOhm_m2": 3.75, "conductance_per_fOhm_m2": 0.1758, "perfect_crystal's_ballistic_conductance_per_fOhm_m2": 0.517, "percent_of_channels_reflected": 66.0, "program's_estimate_of_the_k_sum's_error_in_the_conductance_percent": 0.8}, "PBEsol": {"specific_resistance_fOhm_m2": 3.05, "conductance_per_fOhm_m2": 0.2058, "perfect_crystal's_ballistic_conductance_per_fOhm_m2": 0.553, "percent_of_channels_reflected": 62.8, "program's_estimate_of_the_k_sum's_error_in_the_conductance_percent": 0.8}, "LAK": {"specific_resistance_fOhm_m2": 4.15, "conductance_per_fOhm_m2": 0.1627, "perfect_crystal's_ballistic_conductance_per_fOhm_m2": 0.5, "percent_of_channels_reflected": 67.5, "program's_estimate_of_the_k_sum's_error_in_the_conductance_percent": 0.8}}, "range_across_methods_as_percent_of_their_mean": 30.1, "resistivity_that_one_such_boundary_across_a_line_every_10_nm_would_add_uOhm_cm": {"r²SCAN": 37.5, "PBEsol": 30.5, "LAK": 41.5}, "copper_calculated_likewise": {"boundary": "Σ5 (210)[001] symmetric tilt boundary", "specific_resistance_fOhm_m2": {"r²SCAN": 0.142, "PBEsol": 0.14, "LAK": 0.146}, "this_boundary's_over_that": {"r²SCAN": 26, "PBEsol": 22, "LAK": 28}}, "the_boundary": {"about": "In r²SCAN, for the clean boundary in the periodic bicrystal. A bond joins unlike atoms within 2.92 Å. An atom is disturbed if its neighbours lie, as a root mean square, over a tenth of the shortest bond from their places in either grain.", "lattice_constants_A": [5.386, 5.386, 5.386], "energy_J_m2": 1.036, "excess_volume_A3_per_A2": 0.3, "repeat's_area_A2": 74.0, "the_boundary's_plane_is": "a mirror", "disturbed_atoms_per_nm2": 48.7, "net_bonds_missing_per_nm2": 6.8, "shortest_distances_A": {"bicrystal": {"Ni–Ni": 2.4, "Ni–Si": 2.22, "Si–Si": 2.29}, "bulk": {"Ni–Ni": 3.81, "Ni–Si": 2.33, "Si–Si": 2.69}}}, "its_electrons": {"method": "r²SCAN", "percent_reflected_at_0.15_eV_below_the_Fermi_level_at_it_and_0.15_eV_above": [67, 66, 63], "least_and_most_Bader_charge_e": {"between_the_crystals": {"Si": [0.1, 0.54], "Ni": [-1.04, -0.5]}, "in_the_lower_crystal": {"Si": 0.49, "Ni": -0.99}}}, "structure": {"repeat_in_the_plane_A": [[5.3861, 0.0, 0.0], [0.0, 13.7319, 0.0]], "lower_crystal": {"fills_the_heights_below_A": 2.789, "vectors_A": [[-5.3861, 0.0, 0.0], [0.0, -13.7319, 0.0], [2.693, -2.6408, 0.5282]], "atoms_A": [["Ni", 4.04, 2.377, 4.11], ["Si", 5.386, 1.32, 5.694], ["Si", 8.079, -0.792, 8.863]]}, "atoms_between_A": [["Si", 0.003, 0.786, 3.028], ["Si", 2.696, 0.788, 3.026], ["Ni", 4.039, 7.651, 3.058], ["Si", 2.701, 11.868, 3.572], ["Si", -0.008, 11.87, 3.577], ["Ni", 1.346, 5.012, 3.583], ["Si", -0.002, 9.236, 4.098], ["Si", 2.691, 9.233, 4.096], ["Ni", 4.043, 2.355, 4.103], ["Si", 2.699, 6.587, 4.634], ["Si", -0.01, 6.585, 4.625], ["Ni", 1.354, 13.454, 4.587], ["Si", 0.001, 3.942, 5.153], ["Si", 2.697, 3.942, 5.147], ["Ni", 4.033, 10.802, 5.169], ["Si", 2.705, 1.274, 5.669], ["Si", 0.006, 1.276, 5.664], ["Ni", 1.345, 8.165, 5.645], ["Si", 0.009, 12.402, 6.195], ["Si", 2.684, 12.4, 6.207], ["Ni", 4.036, 5.52, 6.21], ["Ni", 1.357, 2.86, 6.697], ["Si", 0.003, 9.74, 6.738], ["Si", 2.673, 9.739, 6.74], ["Si", 0.011, 7.105, 7.228], ["Si", 2.672, 7.105, 7.264], ["Ni", 4.056, 0.212, 7.25], ["Ni", 1.332, 11.36, 7.739], ["Si", 0.023, 4.454, 7.771], ["Si", 2.682, 4.457, 7.781], ["Si", 0.022, 1.784, 8.273], ["Si", 2.713, 1.788, 8.269], ["Ni", 4.03, 8.654, 8.293], ["Ni", 1.342, 6.031, 8.828], ["Si", 2.72, 12.877, 8.925], ["Si", 5.343, 12.909, 8.994], ["Ni", 4.057, 3.436, 9.32], ["Si", 2.704, 10.313, 9.333], ["Si", 5.325, 10.378, 9.334], ["Ni", 1.4, 0.73, 9.833], ["Si", 5.373, 7.57, 9.843], ["Si", 2.719, 7.594, 10.04], ["Si", 2.715, 5.04, 10.47], ["Si", 5.348, 5.036, 10.489], ["Ni", 3.954, 11.826, 10.583], ["Ni", 1.283, 9.271, 10.715], ["Si", 0.043, 2.293, 10.77], ["Si", 2.678, 2.336, 10.771], ["Si", 4.843, 8.547, 11.917], ["Si", 0.464, 11.311, 11.917], ["Si", 3.087, 10.103, 11.917], ["Si", 2.134, 13.077, 11.917], ["Ni", 1.346, 3.936, 11.917], ["Ni", 3.991, 6.387, 11.917], ["Si", 2.678, 2.336, 13.062], ["Si", 0.043, 2.293, 13.064], ["Ni", 1.283, 9.271, 13.118], ["Ni", 3.954, 11.826, 13.251], ["Si", 5.348, 5.036, 13.345], ["Si", 2.715, 5.04, 13.364], ["Si", 2.719, 7.594, 13.794], ["Si", 5.373, 7.57, 13.991], ["Ni", 1.4, 0.73, 14.0], ["Si", 5.325, 10.378, 14.5], ["Si", 2.704, 10.313, 14.5], ["Ni", 4.057, 3.436, 14.514], ["Si", 5.343, 12.909, 14.839], ["Si", 2.72, 12.877, 14.909], ["Ni", 1.342, 6.031, 15.006], ["Ni", 4.03, 8.654, 15.54], ["Si", 2.713, 1.788, 15.564], ["Si", 0.022, 1.784, 15.561], ["Si", 2.682, 4.457, 16.053], ["Si", 0.023, 4.454, 16.063], ["Ni", 1.332, 11.36, 16.094], ["Ni", 4.056, 0.212, 16.584], ["Si", 2.672, 7.105, 16.57], ["Si", 0.011, 7.105, 16.605], ["Si", 2.673, 9.739, 17.093], ["Si", 0.003, 9.74, 17.096], ["Ni", 1.357, 2.86, 17.137], ["Ni", 4.036, 5.52, 17.623], ["Si", 2.684, 12.4, 17.627], ["Si", 0.009, 12.402, 17.639], ["Si", 0.006, 1.276, 18.169], ["Si", 2.705, 1.274, 18.164], ["Ni", 1.345, 8.165, 18.189], ["Si", 2.697, 3.942, 18.687], ["Si", 0.001, 3.942, 18.681], ["Ni", 4.033, 10.802, 18.665], ["Si", -0.01, 6.585, 19.208], ["Si", 2.699, 6.587, 19.2], ["Ni", 1.354, 13.454, 19.247], ["Si", 2.691, 9.233, 19.738], ["Si", -0.002, 9.236, 19.735], ["Ni", 4.043, 2.355, 19.731], ["Si", -0.008, 11.87, 20.256], ["Si", 2.701, 11.868, 20.262], ["Ni", 1.346, 5.012, 20.251], ["Si", 2.696, 0.788, 20.807], ["Si", 0.003, 0.786, 20.806], ["Ni", 4.039, 7.651, 20.775]], "upper_crystal": {"fills_the_heights_above_A": 21.044, "vectors_A": [[5.3861, 0.0, 0.0], [0.0, 13.7319, 0.0], [-2.693, 2.6408, 0.5282]], "atoms_A": [["Ni", 1.347, 11.355, 16.027], ["Si", 0.0, 12.412, 17.611], ["Si", -2.693, 14.524, 20.78]]}}, "notes_on_the_results": {"doubts": ["Few or none of the search's random starts led straight to this form, so a lower one may well exist.", "In the transmission's longer slab r²SCAN leaves a force of 0.11 eV/Å on a relaxed atom."]}, "run_times": ["r²SCAN relaxation between two leads, in our DFT code (180 atoms): 197 s on 32 vCPUs (Intel Xeon).", "r²SCAN transmission in our DFT code, in which at least one calculation stopped for want of memory: 349 s on 32 vCPUs (AMD EPYC).", "r²SCAN transmission in our DFT code (270 atoms): 484 s on one H100.", "PBEsol transmission in our DFT code (270 atoms): 5,678 s on 32 vCPUs (AMD EPYC).", "LAK transmission in our DFT code, in which at least one calculation stopped for want of memory: 301 s on 32 vCPUs (AMD EPYC).", "LAK transmission in our DFT code (270 atoms): 635 s on one H100."]}